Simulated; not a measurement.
{"step": "Si–Si + H₂ → Si–H + H–Si", "site": "one of the stack's own Si–Si bonds", "place": "1.6 Å into the Si from interface 1, Si(001) under SiO₂", "stack": "SiO₂ on Si(001) (model 3)", "series": ["the reactions of one bond (at Si89–Si104, one of the stack's own Si–Si bonds) in a stack of SiO₂ on Si(001) (model 3), by the reagent"], "model": "The clean cell has 208 atoms and is 10.9 × 10.9 Å in the plane. It repeats 18 Å of Si and 12 Å of amorphous SiO₂, with no vacuum. In the plane the Si has r²SCAN's lattice constant (a = 5.444 Å). The film is one small, fully bonded network of about 2.2 g/cm³, which stands in for the glass. The channel's atoms with one, two and three bonds to O number 2, 5 and 2 at interface 1, and 2, 5 and 0 at interface 2. The cell is one of 48 networks that were annealed by switching bonds under a model of springs, with six H atoms on chosen sorts of site. The learned potential PET-MAD relaxed the lowest, and r²SCAN chose among eight for a low energy, a clean gap, a small field in the channel and a usual density. The cell was aged until 47 anneals and pushes with PET-MAD proposed nothing that r²SCAN put 0.01 eV lower. r²SCAN then relaxed its atoms and its period. A real interface has many local structures, and this is only one. The disorder of so small a cell leaves a built-in field of about 0.5 V/nm in the film, in HSE06, which shifts its levels with depth.", "method": "Plane-wave PAW DFT in our DFT code, with waves that fade out about a cutoff of 510 eV and end at 561, the one k-point (¼, ¼, ¼) and 0.01 eV of Gaussian smearing. A model of springs sketched routes for this step, with its possible partners and the sides from which they meet. A learned potential followed those, and proposed 4 routes. The meta-GGA r²SCAN took a single point at each one's top, and relaxed the ends of each, with all atoms free in a fixed lattice. It ran a climbing-image nudged elastic band of five inner images on 1 of them. The screened hybrid HSE06 then relaxed that route's ends and band again. The values in the double range-separated hybrid HISS are single points on HSE06's structures. The values in r²SCAN+rVV10 and the GGA RPBE are single points on r²SCAN's structures. The periodic images of each stage's fitted dipole are removed by this study's own model of layered dielectrics. Every functional's start, top and end were solved with a search for lower electronic states. This is one step at one site of one model, and another mechanism can be lower. The energies have no vibrations, tunnelling or temperature.", "known_errors": "Against 10 measured activation energies of H₂'s reaction with dangling bonds and of the H's loss, with zero-point terms, HSE06 was 0.35 eV off on average (16% of their size). That missed our marks, but beat predicting no change between like cases. The others' mean misses were: HISS 0.36 eV (17%), r²SCAN 0.39 eV (18%). At the Si and Ge of a channel, its barriers counted from H₂ in the gas were on average 0.33 eV too low (21%), and its energies to free an H atom 0.48 eV too high (18%). Some of the measured barriers count from H₂ dissolved in the oxide, which could move that first error by 0.1 eV (6%) either way. Those are all in Si, SiGe, SiC or SiO₂, and no other material's, passivant's or step's energy was checked. In 162 cases drawn at random, a wider search from another seed found a top over 0.1 eV lower in r²SCAN for 11, by up to 1.05 eV (65% of its barrier). In 124 cases, VASP's r²SCAN barrier on the same structures differed by 0.01 eV on average (0.9%).", "notes": ["In r²SCAN another route's start, with the reactants placed otherwise, lies 0.84 eV under this one's, so the barrier from there is that much higher."], "conventions": "The reaction energy is the end's less the start's. Each is this route's own local minimum, with the reactants or the products side by side, and their lowest form can lie well under it. Atoms keep their numbers in the clean stack, but for added ones and the site's own H, which follow those, and z runs across the layers. Each near atom is given in one periodic image, so a bond may cross the cell's edge. An IAO charge is an atom's charge in our DFT code's intrinsic atomic orbitals.", "bonds_in_HSE06": {"broken": ["Si89–Si104", "H209–H210"], "formed": ["Si89–H209", "Si104–H210"]}, "barrier_eV": {"HSE06": 1.71, "HISS": 1.88, "r²SCAN": 1.57, "r²SCAN+rVV10": 1.55, "RPBE": 1.49}, "reverse_barrier_eV": {"HSE06": 1.69, "HISS": 1.93, "r²SCAN": 1.61, "r²SCAN+rVV10": 1.58, "RPBE": 1.42}, "reaction_energy_eV": {"HSE06": 0.02, "HISS": -0.05, "r²SCAN": -0.04, "r²SCAN+rVV10": -0.03, "RPBE": 0.07}, "eV over the neutral site alone and H₂ in the gas": {"start": {"HSE06": 0.8, "HISS": 0.81, "r²SCAN": 0.81, "r²SCAN+rVV10": 0.71, "RPBE": 1.06}, "top": {"HSE06": 2.51, "HISS": 2.69, "r²SCAN": 2.38, "r²SCAN+rVV10": 2.27, "RPBE": 2.56}, "end": {"HSE06": 0.81, "HISS": 0.76, "r²SCAN": 0.77, "r²SCAN+rVV10": 0.68, "RPBE": 1.14}}, "agreement_of_the_functionals": {"spread_of_the_barrier": "0.39 eV, or 23% of HSE06's barrier", "all_give_the_reaction_energy_one_sign": false}, "paths": {"HSE06": {"distance_along_it_angstrom": [0.0, 0.79, 1.65, 2.52, 3.66, 4.61, 5.57], "uncorrected_energy_eV": [0.0, 0.33, 1.71, 1.45, 0.88, 0.18, 0.02], "lengths_angstrom": {"Si89–Si104": [2.36, 2.41, 2.69, 3.02, 3.07, 3.04, 3.15], "Si89–H209": [2.52, 2.13, 1.67, 1.52, 1.48, 1.5, 1.49], "Si104–H210": [2.45, 2.16, 1.76, 1.59, 1.52, 1.49, 1.47], "H209–H210": [0.76, 0.77, 1.38, 1.85, 1.98, 2.08, 2.14]}}, "r²SCAN": {"distance_along_it_angstrom": [0.0, 0.86, 1.66, 2.57, 3.69, 4.77, 5.65], "uncorrected_energy_eV": [0.0, 0.37, 1.57, 1.27, 0.78, 0.07, -0.04], "lengths_angstrom": {"Si89–Si104": [2.37, 2.42, 2.68, 3.0, 3.07, 3.06, 3.15], "Si89–H209": [2.53, 2.14, 1.68, 1.53, 1.48, 1.49, 1.49], "Si104–H210": [2.45, 2.1, 1.73, 1.58, 1.52, 1.48, 1.47], "H209–H210": [0.75, 0.77, 1.38, 1.87, 1.98, 2.08, 2.13]}}}, "hydrogen's_vibrations_in_r²SCAN": {"moving_atoms_with_all_others_held": ["H209", "H210"], "harmonic_modes_per_cm": {"start": [379, 440, 567, 600, 687, 4099], "top": ["495i", 668, 964, 1038, 1202, 1740], "end": [628, 697, 816, 1133, 2069, 2259], "H₂ in the gas": [4437]}, "zero_point_energy_to_add_eV": {"barrier": {"H": -0.072, "D": -0.051}, "top_over_H₂_in_the_gas": {"H": 0.07, "D": 0.05}, "reverse_barrier": {"H": -0.123, "D": -0.087}, "reaction_energy": {"H": 0.051, "D": 0.036}}}, "rates": {"about": "Estimates as (kT/h) exp(−barrier/kT), with any zero-point term above, and with no entropy or tunnelling. They are for atoms that already lie as at that end, so the supply of a reactant isn't in them. A barrier under 0.15 eV has none, nor has a path with no top between its ends, or an end that is held or that lies over a dip. The isotope ratio is from the harmonic partition functions of the modes above. An error of 0.1 eV is a factor of 18 at 125 °C, and of 6 at 400 °C.", "forward at 125 °C": {"log10_per_second": {"HSE06": -7.8, "HISS": -10.0, "r²SCAN": -6.0, "r²SCAN+rVV10": -5.8, "RPBE": -5.0}, "spread_in_decades": 5.0, "rate_over_that_with_D_for_every_moving_H": 2.9}, "forward at 400 °C": {"log10_per_second": {"HSE06": 0.9, "HISS": -0.4, "r²SCAN": 1.9, "r²SCAN+rVV10": 2.1, "RPBE": 2.5}, "spread_in_decades": 2.9, "rate_over_that_with_D_for_every_moving_H": 2.3}, "reverse at 125 °C": {"log10_per_second": {"HSE06": -6.9, "HISS": -10.0, "r²SCAN": -5.9, "r²SCAN+rVV10": -5.5, "RPBE": -3.5}, "spread_in_decades": 6.5, "rate_over_that_with_D_for_every_moving_H": 3.1}, "reverse at 400 °C": {"log10_per_second": {"HSE06": 1.4, "HISS": -0.4, "r²SCAN": 2.0, "r²SCAN+rVV10": 2.2, "RPBE": 3.4}, "spread_in_decades": 3.8, "rate_over_that_with_D_for_every_moving_H": 2.1}}, "electrons_in_HSE06": {"gap of Si, eV": 1.13, "start": {"iao_charges": {"H209": 0.02, "H210": 0.0, "Si89": 0.47, "Si104": 1.02}}, "top": {"iao_charges": {"H209": -0.03, "H210": -0.27, "Si89": 0.63, "Si104": 1.08}}, "end": {"iao_charges": {"H209": -0.16, "H210": -0.16, "Si89": 0.68, "Si104": 1.14}}}, "ends_in_HSE06": {"start": [{"atom": "H209", "bonds_angstrom": {"H210": 0.757}}, {"atom": "H210", "bonds_angstrom": {"H209": 0.757}}, {"atom": "Si89", "bonds_angstrom": {"O107": 1.637, "Si83": 2.332, "Si86": 2.335, "Si104": 2.36}, "bond_angles_degrees": [100.5, 103.5, 106.8, 112.0, 112.8, 120.0]}, {"atom": "Si104", "bonds_angstrom": {"O144": 1.646, "O196": 1.648, "Si96": 2.324, "Si89": 2.36}, "bond_angles_degrees": [104.3, 107.0, 107.8, 108.1, 109.1, 120.2]}], "end": [{"atom": "H209", "bonds_angstrom": {"Si89": 1.495}}, {"atom": "H210", "bonds_angstrom": {"Si104": 1.465}}, {"atom": "Si89", "bonds_angstrom": {"H209": 1.495, "O107": 1.618, "Si86": 2.276, "Si83": 2.288}, "bond_angles_degrees": [94.7, 103.7, 105.3, 109.7, 116.6, 127.2]}, {"atom": "Si104", "bonds_angstrom": {"H210": 1.465, "O144": 1.646, "O196": 1.649, "Si96": 2.322}, "bond_angles_degrees": [98.4, 105.8, 107.6, 111.7, 112.6, 120.3]}]}, "near_atoms_in_HSE06_angstrom": {"start": {"H210": [0.26, -0.33, -0.38], "H209": [0.8, 0.19, -0.33], "Si104": [-1.09, 1.54, 0.42], "O196": [-0.51, 0.78, 1.77], "Si96": [-2.25, -0.03, -0.84], "O190": [1.48, -1.04, 1.75], "Si131": [0.13, -0.53, 2.48], "Si88": [-0.86, -1.45, -2.18], "Si99": [2.19, -1.66, 0.42], "Si89": [0.39, 2.56, -1.11], "Si91": [0.62, -2.83, -0.91], "O191": [-0.94, -1.77, 2.48], "Si83": [1.85, 1.24, -2.36], "Si92": [3.23, -0.04, -0.97], "O144": [-2.15, 2.69, 0.94], "Si75": [0.47, -0.12, -3.63], "Si103": [-3.58, -1.08, 0.78], "O107": [1.45, 3.56, -0.36], "H106": [3.49, 2.34, 1.11], "O197": [0.7, 3.93, 2.09], "Si87": [-3.61, 1.31, -2.23], "Si86": [-0.89, 4.0, -2.43], "Si97": [1.22, 4.69, 0.76], "Si101": [-3.22, 3.83, 0.43], "Si78": [-2.27, 2.63, -3.67], "Si74": [3.26, 2.72, -3.55], "Si73": [0.57, 5.39, -3.63]}, "top, those over 0.1 Å from the start": {"H210": [0.0, 0.0, 0.0], "H209": [0.33, 1.33, -0.23], "Si104": [-1.08, 1.29, 0.51], "O196": [-0.66, 0.8, 2.03], "Si89": [0.43, 2.62, -1.28], "O144": [-1.97, 2.67, 0.87], "Si101": [-3.12, 3.78, 0.44]}, "end, those over 0.1 Å from the start": {"H210": [0.25, 1.67, 0.7], "H209": [-0.73, 1.78, -1.2], "Si104": [-1.17, 1.34, 0.83], "O196": [-1.08, 0.44, 2.21], "Si96": [-2.2, -0.02, -0.75], "O190": [1.25, -0.93, 1.66], "Si131": [-0.03, -0.72, 2.64], "Si88": [-0.8, -1.37, -2.14], "Si99": [2.09, -1.6, 0.43], "Si89": [0.41, 2.69, -1.54], "O191": [-0.9, -2.09, 2.64], "Si83": [1.96, 1.28, -2.47], "O107": [1.17, 3.4, -0.3], "H106": [3.58, 2.36, 1.17], "Si86": [-0.88, 4.22, -2.62], "Si97": [1.12, 4.62, 0.74], "Si74": [3.35, 2.77, -3.61], "Si73": [0.62, 5.54, -3.76]}}, "run_times": ["r²SCAN relaxation in our DFT code (208 atoms): 37 s on 16 vCPUs (AMD EPYC).", "r²SCAN single point with a search for lower states in our DFT code, 4 runs (208 to 210 atoms): 67 to 332 s each on 16 vCPUs (AMD EPYC, Intel Xeon, Intel Xeon Platinum 8375C).", "sketches of the reaction's routes from a model of springs: 2 s on 2 vCPUs (AMD EPYC).", "searches for saddles and their ends with a learned potential, and not DFT (210 atoms): 141 s on one shared H100.", "r²SCAN single point in our DFT code, 4 runs (210 atoms): 21 to 48 s each on 16 vCPUs (AMD EPYC).", "r²SCAN relaxation of a reaction's end in our DFT code, 8 runs (210 atoms): 52 to 175 s each on 16 vCPUs (AMD EPYC).", "r²SCAN elastic band in our DFT code (210 atoms): 571 s on 16 vCPUs (AMD EPYC).", "HSE06 relaxation in our DFT code (208 atoms): 17 s on one H200.", "HSE06 single point with a search for lower states in our DFT code (208 atoms): 27 s on one H200.", "HSE06 relaxation of a reaction's end in our DFT code, 2 runs (210 atoms): 185 to 434 s each on 16 vCPUs (AMD EPYC, Intel Xeon).", "HSE06 elastic band in our DFT code (210 atoms): 5,090 s on 16 vCPUs (AMD EPYC 9755).", "HSE06 single point with a search for lower states in our DFT code, 3 runs (210 atoms): 751 to 1,321 s each on 16 vCPUs (AMD EPYC, Intel Xeon).", "HISS single point with a search for lower states in our DFT code, 3 runs (210 atoms): 647 to 1,257 s each on 16 vCPUs (AMD EPYC, Intel Xeon).", "HISS single point with a search for lower states in our DFT code (208 atoms): 50 s on one H200.", "RPBE single point with a search for lower states in our DFT code, 4 runs (208 to 210 atoms): 53 to 102 s each on 16 vCPUs (AMD EPYC, Intel Xeon, Intel Xeon 6975P-C).", "r²SCAN+rVV10 single point with a search for lower states in our DFT code, 4 runs (208 to 210 atoms): 80 to 227 s each on 16 vCPUs (AMD EPYC, Intel Xeon).", "r²SCAN displacements of hydrogen in our DFT code, 3 runs (210 atoms): 222 to 503 s each on 16 vCPUs (AMD EPYC, AMD EPYC 9755)."]}